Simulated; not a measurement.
{"formula": "Tl2B2S5", "space_group": "Cmcm", "property": "relaxed structure and formation energy", "method": {"name": "r²SCAN+rVV10", "program": "our DFT code"}, "notes": ["A learned potential took the relaxation's first steps, and DFT finished it. No distortion of lower symmetry was looked for, except any that an order of spins or orbitals brings, so the crystal may be unstable against one.", "The values with spin–orbit coupling rest on a further run, with no atom moved. All the others leave it out. In our tests on six compounds, our DFT code and VASP differed by 0.01 eV per atom on average in the coupling's effect on the formation energy.", "The hull is built from a list of measured and predicted phases of these elements, in the same method. Most of those were relaxed by a learned potential and then loosely by DFT, which in a few left the potential's cell as it was.", "Without spin–orbit coupling, which lowers free atoms of Tl, Pb, Bi and Po, the cohesive energy is too high.", "A label such as S1 counts that element's sites, in the structure's order.", "Our list of phases has no other structure of this formula, so none was compared.", "The gap in r²SCAN+rVV10 is typically 20 to 30% too narrow, by our tests.", "With spin–orbit coupling a gap in r²SCAN+rVV10 is usually too narrow, so it needn't be nearer the real one than the gap without."], "structure": {"cell": {"a": 14.751, "b": 7.614, "c": 7.568}, "sites": [["Tl", "8e", 0.1588, 0, 0], ["B", "8g", 0.0966, 0.4033, 0.25], ["S", "4c", 0, 0.2539, 0.25], ["S", "8g", 0.0708, 0.6364, 0.25], ["S", "8g", 0.2094, 0.3213, 0.25]], "relaxed_in": "r²SCAN+rVV10", "before_relaxation": {"source": "a guess, made by putting other elements into another crystal's structure, and relaxing or resizing it with learned potentials", "space_group": "Cmcm", "cell": {"a": 14.88, "b": 7.664, "c": 8.03}, "sites": [["Tl", "8e", 0.1648, 0, 0], ["B", "8g", 0.0956, 0.3963, 0.25], ["S", "4c", 0, 0.2475, 0.25], ["S", "8g", 0.0701, 0.6277, 0.25], ["S", "8g", 0.2083, 0.3176, 0.25]]}}, "values": {"formation_energy_eV_per_atom": -0.495, "energy_above_hull_meV_per_atom": 8, "cohesive_energy_eV_per_atom": 4.13, "band_gap_eV": 2.35, "gap_is_direct": false, "least_direct_gap_eV": 2.38, "density_g_per_cm3": 4.62, "volume_Å3_per_atom": 23.61, "magnetic_order": "none", "formation_energy_with_spin_orbit_eV_per_atom": -0.462, "band_gap_with_spin_orbit_eV": 2.15, "least_direct_gap_with_spin_orbit_eV": 2.24, "dimensions_of_bonding": 3, "is_polar": false, "nearest_neighbours_Å": {"B–S": 1.78, "Tl–S": 3.04}, "neighbours": {"Tl": "8 S (4 at 3.04 to 3.18 and 4 at 3.58 to 3.60 Å)", "B": "3 S (1 at 1.78 and 2 at 1.82 Å)", "S1": "2 B at 1.82 Å (103° apart) and 4 Tl at 3.58 Å", "S2": "1 B at 1.82 Å, 1 S at 2.09 Å (B–S–S 102°) and 2 Tl at 3.60 Å", "S3": "1 B at 1.78 Å and 4 Tl (2 at 3.04 and 2 at 3.18 Å)"}, "shortest_distances_of_other_pairs_Å": {"Tl–B": 3.72, "Tl–Tl": 3.78}, "lowest_mixture_of_other_formulas": [{"formula": "TlBS2", "space_group": "R-3m", "share_of_atoms": 0.556, "formation_energy_eV_per_atom": -0.556, "structure_is_from": "the Materials Project"}, {"formula": "Tl3B3S10", "space_group": "P-1", "share_of_atoms": 0.444, "formation_energy_eV_per_atom": -0.435, "structure_is_from": "the Materials Project"}], "energy_above_that_mixture_meV_per_atom": 8}, "notes_on_the_results": {"notes": ["Through its 8 S, Tl shares faces with 2 Tl, edges with 3 Tl and 2 B, and corners with 6 Tl and 6 B. Through its 3 S, B shares edges with 2 Tl, and corners with 6 Tl and 1 B (B–S–B 103°).", "The formation energy is relative to hcp Tl, α-rhombohedral B and orthorhombic S₈.", "The relaxed crystal is itself among the listed phases, one built by analogy with a form of Li₂B₂S₅.", "No moments survive from a start with parallel spins.", "The band gap is indirect, from a point near k = (1, 0.31, 0) to the zone-boundary point k = (1, 0, 0). At their nearest, the two edges' k-points lie 0.26 Å⁻¹ apart. The least direct gap lies at a point near k = (1, 0.31, 0). Here k is in the reciprocal axes of the conventional cell."], "on_the_method": {"known_error": "On compounds with a large volume per atom in our tests, it missed measured formation enthalpies by 0.06 eV per atom and volumes by 1.7% on average. Its competing phases and elements may have used any of our builds. Put on one zero, their energies agreed within 0.13 meV per atom in nine of ten, but about one magnetic run in fifty ended in another state."}}, "run_times": {"relaxation_and_ground_state": ["The learned potential PET-MAD, first guess at the structure, which DFT may not use (18 atoms): 11 s on 4 vCPUs (AMD EPYC).", "Our DFT code, r²SCAN+rVV10 single point, 2 runs (18 atoms): 5 s (16 k-points) and 11 s (3×3×3 k-mesh, spin-polarised) on 4 vCPUs.", "Our DFT code, r²SCAN+rVV10 relaxation, 2 runs (18 atoms): 9 s (90 k-points, 2 steps) and 16 s (3×3×3 k-mesh, 10 steps) on 16 vCPUs (Intel Xeon).", "Our DFT code, r²SCAN+rVV10 single point with band energies, 2 runs (18 atoms, 3×3×3 k-mesh): 4 s (bands at 18 k-points) and 11 s (bands at 34 k-points) on 16 vCPUs.", "Our DFT code, r²SCAN+rVV10+SOC single point with band energies, 2 runs (18 atoms, 16 k-points): 5 s (bands at 11 k-points) and 8 s (with a search for the band edges over many further k-points) on 16 vCPUs (AMD EPYC).", "Together these used 16 vCPU-minutes."]}}